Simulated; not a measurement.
{"material": "amorphous SiO₂/largely crystalline HfO₂ with an oxide layer of 75% Mg and 25% Ca", "family": "dipole layers between amorphous silica and largely crystalline hafnia", "design": {"dopant": "Mg", "codopant": "Ca", "share": 25}, "added_cations_1e14_per_cm2": {"Ca": 1.81, "Mg": 5.44}, "method": "Learned potentials made this structure. NEP89 quenched the two films, and PET-MAD relaxed them, and then, with every mass set to 25 u, melted the middle of the stack at 5000 K, held it at 3200 K for 4.5 ps, cooled it to 1400 K in 9 ps and then to 100 K, and relaxed it. r²SCAN at 500 eV (PAW, Γ point, dipole correction) then relaxed it for up to 12 steps, towards 0.12 eV/Å. Atoms tagged 0 stayed where the potentials put them, and those tagged 2 moved as one body. The undoped stacks' and crystalline oxides' values were calculated beforehand in the DFT code, with the same PAW files. A threshold shift is the vacuum step of a blank, which is the same stack with a layer of HfO₂, less this stack's.", "check_against_measurements": "This method missed its check: for six elements, differences between mean shifts were 0.32 V off, where 0.25 was allowed and predicting no change gives 0.44. That supports a large change's direction, and not its size. The other quantities are unchecked. No measured shift was compared for Ca.", "limits": "There is no silicon channel, gate metal or fixed charge, and the layer was put at the interface by hand. The potentials have no explicit long-range electrostatics. PET-MAD's energies favour large dipoles more than r²SCAN's do, so it probably exaggerates differences between layers. The slab's free faces can set its gap. The melt's height is fixed by an assumed volume for each oxide, which the added thickness mostly repeats.", "note": "This is one small glass. Its step scatters from glass to glass by 0.6 to 1.2 V, depending on the layer, so only the mean of many is a prediction. A state's shares are as the DFT code divides it among the atoms, and another division would give other shares.", "zero_of_the_shifts": "The blank only adds HfO₂ to HfO₂, which should shift nothing, yet its vacuum step lies 0.26 ± 0.05 V from that of the stack with no layer, for an unknown cause. So the zero of these shifts is unsure by about that much, and those from the blank were mostly more negative than the measured ones.", "threshold_shift_of_all_cells_V": {"mean": -0.391, "standard_error": 0.074, "cells": 128, "mean_from_the_stack_with_no_layer": -0.126}, "r2SCAN": {"vacuum_step_hafnia_less_silica_eV": -1.884, "slab_gap_eV": 4.058, "highest_filled_state_shares": {"O": 0.95, "Si": 0.03, "Hf": 0.01, "Mg": 0.02, "Ca": 0.0}, "lowest_empty_state_shares": {"O": 0.4, "Si": 0.0, "Hf": 0.6, "Mg": 0.0, "Ca": 0.0}, "threshold_shift_V": -0.06, "largest_force_left_eV_per_angstrom": 0.086, "dopants": {"Ca": {"effective_coordination_number": 4.61, "oxygen_bond_angstrom": 2.293, "share_of_its_oxygens_on_Si": 1.0, "share_of_its_oxygens_on_Hf": 0.11}, "Mg": {"effective_coordination_number": 4.47, "oxygen_bond_angstrom": 2.034, "share_of_its_oxygens_on_Si": 0.5, "share_of_its_oxygens_on_Hf": 0.75}}, "Si_O_Si_bridges": 41, "oxygens_on_one_Si": 15, "O_O_bonds": 0}, "structure_from_the_learned_potentials": {"cell_angstrom": [10.5, 10.5, 28.0], "elements": "O O O O O Si Si O Si Si Si Si O O O O O O Si O O O Si O Si Si O Si Si O O O O O O Si O O O O Si O O O O Si Si Si O O O Si Si Si O O O O O O O Si O O O Si O O Si Si O O Hf Hf O Hf Hf O Hf O O O O O Hf O O O O Hf O O Hf Hf Hf Hf Hf O Hf O O Hf Hf O O O O O O O O Hf O O Hf O Hf O O O O O Hf O O Hf O O O O O Hf O O O O Hf O Hf O O O Hf O Mg O O Ca O O O O Mg O O Ca Mg Mg Mg Mg", "tags": "1110001010101101001111000100110001011100111010110101001111011100011100002121211222111211111221211111222121112222222222212111111221222111211212221111111111111111", "positions_angstrom": [[7.9, 0.417, 10.434], [1.099, 7.931, 9.35], [9.991, 7.386, 12.89], [3.056, 2.138, 5.288], [9.836, 2.84, 7.581], [6.588, 8.017, 8.538], [9.13, 6.363, 11.941], [6.633, 6.939, 7.333], [2.663, 8.253, 9.312], [5.746, 5.693, 6.845], [5.076, 3.812, 11.057], [9.728, 3.36, 6.026], [10.024, 9.66, 10.248], [3.835, 0.472, 13.373], [7.892, 8.933, 8.383], [2.107, 9.998, 10.9], [4.562, 0.267, 6.455], [6.863, 2.815, 7.521], [6.323, 6.394, 11.301], [0.314, 0.852, 12.238], [8.139, 1.798, 12.952], [6.43, 7.224, 9.917], [1.737, 2.535, 6.122], [1.404, 1.349, 7.198], [3.181, 6.99, 6.701], [0.618, 6.491, 9.872], [0.522, 5.616, 8.53], [4.098, 9.515, 7.322], [9.236, 8.611, 13.752], [2.142, 6.461, 15.392], [2.936, 9.624, 8.474], [5.341, 8.984, 8.211], [10.031, 4.957, 6.152], [9.662, 1.656, 15.478], [1.696, 6.51, 6.3], [0.685, 0.189, 10.816], [3.346, 7.809, 10.763], [3.84, 4.823, 10.795], [3.284, 7.019, 8.336], [5.412, 4.876, 8.207], [3.471, 6.815, 14.507], [0.515, 1.544, 9.757], [6.404, 4.755, 11.193], [1.871, 3.975, 6.89], [4.695, 2.792, 12.237], [6.883, 3.196, 5.926], [10.336, 3.178, 15.46], [5.096, 1.466, 13.074], [3.531, 8.483, 6.199], [0.67, 3.697, 16.782], [0.426, 2.668, 5.166], [3.378, 6.242, 11.498], [5.512, 3.273, 8.321], [0.095, 1.511, 8.153], [9.591, 6.578, 10.404], [7.606, 6.818, 12.161], [1.636, 5.972, 11.063], [9.514, 4.895, 12.396], [6.562, 4.777, 5.796], [4.971, 6.747, 12.055], [8.448, 9.663, 12.757], [8.767, 10.041, 9.284], [9.449, 0.382, 8.056], [4.343, 6.039, 6.121], [8.344, 2.953, 5.318], [7.704, 0.436, 12.097], [5.416, 2.806, 9.836], [3.022, 5.991, 13.127], [0.892, 5.282, 6.992], [4.426, 1.811, 6.079], [4.299, 2.592, 7.502], [5.72, 2.302, 5.231], [7.232, 1.835, 22.404], [0.402, 3.003, 18.73], [1.979, 0.691, 22.824], [0.057, 7.819, 18.725], [3.732, 1.842, 22.404], [7.386, 9.072, 17.295], [8.953, 10.486, 17.359], [1.976, 5.945, 22.832], [0.229, 3.095, 20.825], [8.979, 8.385, 22.773], [8.878, 6.747, 19.0], [3.898, 0.686, 17.019], [3.737, 3.09, 18.696], [5.484, 0.691, 22.827], [5.733, 2.06, 14.424], [5.434, 9.45, 19.083], [5.353, 1.871, 18.688], [7.11, 2.984, 18.7], [7.732, 1.134, 18.48], [0.227, 5.62, 21.017], [3.727, 7.095, 22.401], [1.792, 0.232, 17.543], [8.98, 9.752, 21.295], [7.589, 2.406, 15.066], [7.179, 7.773, 18.748], [5.551, 4.387, 19.108], [5.453, 5.344, 17.072], [0.087, 6.584, 17.03], [8.977, 5.943, 22.834], [0.229, 1.838, 22.404], [5.481, 9.756, 21.298], [5.401, 9.478, 15.839], [5.479, 5.947, 22.831], [2.06, 9.58, 19.217], [4.853, 6.463, 15.337], [3.652, 4.409, 17.17], [7.232, 0.37, 21.006], [5.479, 3.133, 22.778], [8.98, 3.13, 22.787], [1.978, 9.759, 21.295], [1.976, 8.386, 22.767], [0.228, 8.346, 20.814], [7.23, 7.092, 22.404], [0.228, 0.373, 21.009], [8.979, 4.502, 21.312], [7.239, 3.093, 20.825], [5.476, 8.387, 22.773], [1.823, 0.536, 15.533], [3.73, 8.347, 20.815], [0.633, 3.24, 14.068], [3.628, 10.077, 15.258], [1.924, 4.3, 19.187], [2.19, 1.847, 18.719], [5.84, 0.191, 17.509], [10.456, 1.196, 18.013], [7.234, 8.342, 20.817], [3.728, 5.619, 21.018], [2.786, 8.835, 16.798], [3.733, 0.373, 21.011], [5.479, 4.507, 21.309], [1.981, 3.132, 22.779], [3.388, 8.39, 14.002], [9.006, 3.921, 18.851], [6.679, 3.611, 16.754], [0.228, 7.094, 22.401], [5.152, 6.956, 18.347], [3.521, 8.173, 18.659], [8.978, 0.686, 22.825], [9.023, 9.365, 19.179], [7.231, 5.619, 21.017], [1.976, 4.506, 21.308], [3.731, 3.095, 20.822], [0.442, 0.682, 14.176], [0.032, 9.268, 14.468], [7.201, 6.411, 17.023], [9.907, 2.838, 11.88], [0.173, 9.269, 17.237], [6.075, 0.42, 12.268], [8.248, 7.969, 14.786], [2.011, 6.947, 18.729], [8.955, 5.493, 17.154], [7.39, 0.789, 16.104], [8.949, 4.067, 15.503], [0.882, 5.452, 13.555], [1.832, 5.476, 17.252], [3.39, 9.356, 12.161], [6.622, 7.935, 15.678], [0.942, 8.058, 15.855]]}, "structure_after_r2SCAN": {"cell_angstrom": [10.5, 10.5, 28.0], "elements": "O O O O O Si Si O Si Si Si Si O O O O O O Si O O O Si O Si Si O Si Si O O O O O O Si O O O O Si O O O O Si Si Si O O O Si Si Si O O O O O O O Si O O O Si O O Si Si O O Hf Hf O Hf Hf O Hf O O O O O Hf O O O O Hf O O Hf Hf Hf Hf Hf O Hf O O Hf Hf O O O O O O O O Hf O O Hf O Hf O O O O O Hf O O Hf O O O O O Hf O O O O Hf O Hf O O O Hf O Mg O O Ca O O O O Mg O O Ca Mg Mg Mg Mg", "tags": "1110001010101101001111000100110001011100111010110101001111011100011100002121211222111211111221211111222121112222222222212111111221222111211212221111111111111111", "positions_angstrom": [[7.782, 0.474, 10.343], [1.03, 7.988, 9.232], [9.782, 7.443, 12.834], [3.056, 2.138, 5.288], [9.836, 2.84, 7.581], [6.588, 8.017, 8.538], [8.991, 6.434, 11.811], [6.633, 6.939, 7.333], [2.606, 8.247, 9.25], [5.746, 5.693, 6.845], [4.868, 3.847, 10.996], [9.728, 3.36, 6.026], [9.929, 9.687, 10.269], [3.605, 0.49, 13.283], [7.892, 8.933, 8.383], [1.991, 10.089, 10.9], [4.562, 0.267, 6.455], [6.863, 2.815, 7.521], [6.162, 6.403, 11.283], [0.103, 0.917, 12.204], [7.896, 1.833, 12.846], [6.334, 7.212, 9.893], [1.737, 2.535, 6.122], [1.404, 1.349, 7.198], [3.181, 6.99, 6.701], [0.509, 6.578, 9.809], [0.522, 5.616, 8.53], [4.098, 9.515, 7.322], [8.918, 8.639, 13.653], [1.82, 6.498, 15.27], [2.936, 9.624, 8.474], [5.341, 8.984, 8.211], [10.031, 4.957, 6.152], [9.34, 1.742, 15.355], [1.696, 6.51, 6.3], [0.567, 0.244, 10.824], [3.216, 7.858, 10.73], [3.678, 4.9, 10.682], [3.284, 7.019, 8.336], [5.412, 4.876, 8.207], [3.176, 6.864, 14.435], [0.452, 1.582, 9.755], [6.197, 4.762, 11.244], [1.871, 3.975, 6.89], [4.341, 2.821, 12.116], [6.883, 3.196, 5.926], [10.004, 3.263, 15.318], [4.822, 1.512, 12.939], [3.531, 8.483, 6.199], [0.302, 3.765, 16.666], [0.426, 2.668, 5.166], [3.231, 6.292, 11.45], [5.512, 3.273, 8.321], [0.095, 1.511, 8.153], [9.471, 6.733, 10.291], [7.465, 6.814, 12.105], [1.488, 6.084, 11.036], [9.404, 4.949, 12.166], [6.562, 4.777, 5.796], [4.816, 6.803, 12.025], [8.132, 9.671, 12.635], [8.714, 10.071, 9.268], [9.449, 0.382, 8.056], [4.343, 6.039, 6.121], [8.344, 2.953, 5.318], [7.461, 0.49, 11.984], [5.362, 2.828, 9.835], [2.868, 5.986, 13.065], [0.892, 5.282, 6.992], [4.426, 1.811, 6.079], [4.299, 2.592, 7.502], [5.72, 2.302, 5.231], [6.853, 1.864, 22.26], [0.031, 3.044, 18.592], [1.6, 0.72, 22.679], [-0.31, 7.863, 18.591], [3.353, 1.871, 22.259], [7.037, 9.097, 17.172], [8.6, 10.519, 17.222], [1.598, 5.974, 22.687], [-0.15, 3.124, 20.68], [8.6, 8.414, 22.628], [8.511, 6.801, 18.872], [3.549, 0.725, 16.927], [3.37, 3.105, 18.545], [5.105, 0.72, 22.682], [5.457, 2.146, 14.268], [5.072, 9.477, 18.95], [4.999, 1.912, 18.569], [6.754, 3.018, 18.568], [7.361, 1.168, 18.334], [-0.152, 5.649, 20.872], [3.348, 7.124, 22.257], [1.42, 0.277, 17.419], [8.601, 9.782, 21.15], [7.282, 2.457, 14.955], [6.798, 7.8, 18.614], [5.184, 4.42, 18.969], [5.104, 5.368, 16.969], [-0.26, 6.628, 16.906], [8.598, 5.972, 22.69], [-0.15, 1.867, 22.26], [5.102, 9.785, 21.154], [5.065, 9.529, 15.733], [5.1, 5.976, 22.686], [1.69, 9.612, 19.081], [4.539, 6.528, 15.274], [3.3, 4.43, 17.021], [6.853, 0.399, 20.862], [5.1, 3.162, 22.634], [8.601, 3.159, 22.642], [1.6, 9.788, 21.15], [1.597, 8.415, 22.623], [-0.15, 8.375, 20.67], [6.851, 7.121, 22.259], [-0.15, 0.402, 20.864], [8.6, 4.531, 21.167], [6.86, 3.122, 20.681], [5.097, 8.416, 22.629], [1.498, 0.597, 15.426], [3.351, 8.376, 20.67], [0.346, 3.313, 13.961], [3.294, 10.136, 15.16], [1.557, 4.337, 19.042], [1.812, 1.889, 18.589], [5.504, 0.234, 17.395], [10.082, 1.244, 17.875], [6.855, 8.371, 20.672], [3.349, 5.648, 20.874], [2.428, 8.874, 16.662], [3.354, 0.402, 20.866], [5.1, 4.536, 21.164], [1.602, 3.162, 22.634], [3.085, 8.425, 13.915], [8.636, 3.967, 18.735], [6.355, 3.647, 16.629], [-0.151, 7.123, 22.256], [4.777, 6.983, 18.239], [3.153, 8.211, 18.518], [8.599, 0.715, 22.68], [8.671, 9.419, 19.043], [6.852, 5.648, 20.873], [1.598, 4.535, 21.163], [3.352, 3.124, 20.677], [0.108, 0.736, 14.108], [-0.347, 9.351, 14.411], [6.838, 6.444, 16.911], [9.666, 2.855, 11.75], [-0.178, 9.306, 17.105], [5.823, 0.509, 12.098], [7.913, 7.974, 14.658], [1.656, 6.99, 18.598], [8.601, 5.55, 17.001], [7.067, 0.817, 15.956], [8.617, 4.146, 15.328], [0.711, 5.457, 13.396], [1.479, 5.505, 17.134], [3.244, 9.379, 12.104], [6.285, 7.977, 15.556], [0.588, 8.087, 15.727]]}, "run_times": ["melt and quench of 2 cells with the learned potential PET-MAD, 64 runs (160 atoms): 2,763 to 6,867 s each on 4 vCPUs (AMD EPYC).", "r²SCAN relaxation, 128 runs (160 atoms): 96 to 1,149 s each on 16 vCPUs (AMD EPYC, Intel Xeon).", "HSE06 single point, 4 runs (160 atoms): 396 to 776 s each on 16 vCPUs (AMD EPYC, Intel Xeon)."]}